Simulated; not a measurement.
{"film": "amorphous In–Ga–Zn oxide (In:Ga:Zn = 2:2:1)", "defect": "one added H", "method": "Plane-wave PAW DFT in VASP 6.6.1, with the potentials In_d, Ga_d_GW, Zn, O and H, at 450 eV, in a periodic amorphous cell of about 72 metal atoms, made self-consistent at the one k-point (¼, ¼, ¼). Each run begins with a rough one in PBEsol, which in a charged cell gives a BRMIX warning, as it starts from neutral atoms. Every run is a single point at a structure that r²SCAN relaxed in our DFT code, in a cell that a learned potential had quenched. A defect's structure is a minimum from a search about one site. It needn't be the lowest there, nor its charge the stable one. The cell has one defect for about 100 O, and a uniform background cancels any charge. Its O are matched to the perfect film's by the least movement, which also names any vacant site, and a distance from the defect is from the nearest of that site and its H. r²SCAN and LAK are meta-GGAs, and HSE06 is a screened hybrid. A quadrupole coupling, as NMR sees it, is C_Q = eQV_zz/h, where V_zz is the largest principal value in size of the electric field gradient at the nucleus, with the atoms at rest and no spin. η is that tensor's asymmetry, from 0 to 1, and near 1 the sign of C_Q means little. Q is 2.85783 for ²H, −25.58 for ¹⁷O, 772 for ¹¹⁵In, 107 for ⁷¹Ga and 122 for ⁶⁷Zn, in mb (Pyykkö, Mol. Phys. 116, 1328, 2018), the last good to 8%. The cores are frozen, so their polarisation is left out. The atoms described are any H, any hydroxyl's O, the nearest metal to any H on metal and, where electrons are trapped, the nearby metal or pair of metals whose spheres gain most s electrons in r²SCAN. Beside an H, those must also match the metals that hold the electrons in our DFT code. If that leaves no O or no metal, the most changed one is added, which is that within 4 Å whose 1s level the defect moves most, up or down. In, Ga and Zn count as bonded to O within 2.65, 2.35 and 2.5 Å, and to H within 2.45, 2.2 and 2.25, and H to O within 1.3.", "film's_making": "The film is modelled by 8 cubic, periodic and stoichiometric cells of 168 atoms, with no surface and no hydrogen of their own. A learned potential cooled each from a melt, at 10 K/ps from 1,900 to 700 K, at no pressure. r²SCAN relaxed the cells to zero pressure, though a cube keeps a shear stress of about 1 GPa, and aged them: it put a vacancy (neutral, and +2) or a proton at each O, or a hydride beside each metal atom, relaxed, undid that and relaxed again, and kept any form that was over 0.04 eV lower with no O–O or metal–metal bond. A wider search can still find lower ones. A sputtered or ALD film isn't made so, and its structure may differ.", "known_errors": "Against PySCF's r²SCAN with all electrons in 11 small molecules, the gradients at In, Ga and Zn were on average 10 to 12% too small with the usual potentials, and 2 to 4% with semicore ones, which free the next s and p shells. With either they were about 4% too small at O, and 3% too large at H. In four cells of amorphous InGaZnO₄, semicore potentials raised In's by 10%, Ga's by 9% and Zn's by 4%. No value here is corrected for that. In five defects' cells with the usual potentials, a cutoff of 600 eV or four k-points moved an element's in r²SCAN by under 1% on average. No larger cell was tried, and no second code has repeated a film.", "lab_check": "Against seven measured couplings of Zn, Ga and O in crystalline oxides and hydroxides, r²SCAN's median miss was 20%, which misses our bar of 15%, LAK's 20% and HSE06's 18%. r²SCAN's were 20 to 26% too small at three Ga, 43% at the one Zn, and up to 17% too large at three O. With semicore potentials, which we tried afterwards, its median miss was 18%. We found none at In or H, or in a film.", "series": "Quadrupole couplings: added H atoms in amorphous In–Ga–Zn oxide (In:Ga:Zn = 2:2:1)", "cell": {"name": "cell 1, site 137", "atoms_with_no_defect": "In28 Ga28 Zn14 O98", "side_Å": 12.92, "film's_density_g/cm³": 5.88}, "charge": "+1", "hydrogen_is": "a hydroxyl", "atoms_within_4_Å_of_the_defect_or_described_below,_by_their_numbers_in_this_cell,_xyz_in_Å": "H 168: 0.00 0.00 0.00; O 89: 0.42 0.41 -0.78; O 100: -1.27 -1.17 1.10; O 107: -1.69 1.61 0.32; Ga 36: -0.78 1.66 -1.59; O 156: 1.65 1.08 1.54; Ga 37: -0.76 -2.42 -0.26; Zn 62: 2.38 0.87 -0.28; O 137: 1.16 -2.32 -0.40; Ga 46: 1.19 -1.43 -2.09; O 111: -0.64 -1.77 -2.08; In 9: -0.09 2.40 1.55; Ga 50: -2.59 0.21 1.22; O 103: 2.52 -0.09 -2.26; O 141: -0.39 1.05 3.20; Ga 30: 1.32 0.27 3.13; O 95: -1.88 0.70 -2.81; In 10: 2.49 -2.16 1.24; O 130: 0.66 2.34 -2.55; O 163: 1.20 -1.61 2.94; O 143: 3.64 -0.77 0.12; O 150: 0.83 3.75 0.19; In 24: -1.00 -2.34 2.96", "about_this_form": ["The film doesn't go back once this defect is undone, so its changes include a lasting rearrangement."], "nuclei": [{"nucleus": "²H of atom 168", "is": "a hydroxyl's H", "neighbours_(and_how_many_O_each_metal_has)": "nearest O at 0.971 and 2.05 Å; its O has Ga at 1.91 Å (5 O), Zn at 2.08 Å (5 O)", "C_Q_MHz": {"r²SCAN": 0.269, "LAK": 0.268, "HSE06": 0.271}, "η": {"r²SCAN": 0.03, "LAK": 0.03, "HSE06": 0.03}}, {"nucleus": "¹⁷O of atom 89", "is": "a hydroxyl's O", "neighbours_(and_how_many_O_each_metal_has)": "Ga at 1.91 Å (5 O), Zn at 2.08 Å (5 O); H at 0.971 Å", "from_the_defect_Å": 0.97, "in_the_perfect_film": "Ga at 1.92 Å (5 O), Zn at 2.03 Å (5 O), In at 2.14 Å (6 O), In at 2.28 Å (6 O)", "moved_from_there_Å": 1.4, "in_the_perfect_film_in_r²SCAN": {"C_Q_MHz": 3.68, "η": 0.36}, "C_Q_MHz": {"r²SCAN": -5.89, "LAK": -6.2, "HSE06": -5.92}, "η": {"r²SCAN": 0.73, "LAK": 0.67, "HSE06": 0.76}}, {"nucleus": "⁷¹Ga of atom 46", "is": "the most changed metal within 4 Å", "neighbours": "O at 1.86, 1.87, 1.89 and 1.91 Å; nearest metal Ga at 2.85 Å", "from_the_defect_Å": 2.8, "in_the_perfect_film": "O at 1.83, 1.86, 1.87 and 1.88 Å; nearest metal Ga at 2.87 Å", "moved_from_there_Å": 0.14, "in_the_perfect_film_in_r²SCAN": {"C_Q_MHz": -18.2, "η": 0.61}, "C_Q_MHz": {"r²SCAN": 25.8, "LAK": 25.8, "HSE06": 26.6}, "η": {"r²SCAN": 0.6, "LAK": 0.6, "HSE06": 0.6}}], "other_atoms_within_4_Å": {"columns": "the atom (and its neighbours), its distance from the defect in Å, C_Q in MHz in the perfect film in r²SCAN, the same here in r²SCAN, LAK and HSE06, and η here in r²SCAN", "rows": ["O 100 (InGa2) 2.05 5.65 5.01 4.75 5.23 0.64", "O 107 (InGa2Zn) 2.36 3.29 3.91 3.81 4.01 0.70", "Ga 36 (5 O) 2.42 -25.0 16.8 16.9 17.3 0.52", "O 156 (InGaZn) 2.50 4.36 4.50 4.20 4.72 0.61", "Ga 37 (5 O) 2.55 12.0 15.5 15.5 16.0 0.20", "Zn 62 (5 O) 2.55 9.1 15.1 15.5 15.2 0.35", "O 137 (InGa2) 2.62 5.13 5.04 4.66 5.24 0.07", "O 111 (InGa2, was InGa3) 2.80 -1.73 5.96 5.56 6.17 0.36", "In 9 (6 O) 2.86 122 217 214 226 0.38", "Ga 50 (4 O) 2.87 -14.3 10.9 11.0 11.2 0.75", "O 103 (InGaZn2) 3.38 3.35 3.51 3.33 3.66 0.12", "O 141 (InGa2) 3.39 5.00 5.27 4.93 5.48 0.16", "Ga 30 (4 O) 3.41 -16.2 -14.4 -14.4 -15.0 0.57", "O 95 (In2GaZn, was InGaZn) 3.45 3.49 -1.70 -1.56 -1.84 0.71", "In 10 (5 O) 3.52 296 311 306 329 0.20", "O 130 (In2Ga, was In3Ga) 3.53 2.89 5.16 4.83 5.39 0.41", "O 163 (In2Ga2) 3.56 -1.82 -2.10 -2.04 -2.13 0.25", "O 143 (InGaZn2) 3.72 1.96 -1.45 -1.32 -1.55 0.90", "O 150 (In3, was In4) 3.84 3.52 4.50 4.29 4.62 0.11", "In 24 (6 O) 3.91 133 -120 -117 -126 0.98"]}, "run_times": ["r²SCAN ground state, with core levels and field gradients, in VASP, 2 runs (168 to 169 atoms): 695 to 822 s each on 16 vCPUs (Intel Xeon).", "LAK ground state, with core levels and field gradients, in VASP (169 atoms): 1,044 s on 16 vCPUs (AMD EPYC).", "HSE06 ground state, with core levels and field gradients, in VASP (169 atoms): 4,674 s on 16 vCPUs (AMD EPYC)."]}